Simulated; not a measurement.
{"what": "Modifying a surface, as before an etch: OH replaced by Br, on GaN(10-10), with one OH on each top Ga and one H on each top N", "coverage": "6 exchanges in the cell, which is 6.1 per nm², or 1 for each (1×1) cell of the unreconstructed face", "series": "The coverage changes, through 1, 2, 4 and 6 in the cell.", "method": "Plane-wave PAW DFT in our DFT code, with a smooth cutoff centred on 570 eV, a Γ-centred 2×2 mesh, a dipole correction, and Gaussian smearing of 0.02 eV, extrapolated to zero. Slabs and gases were relaxed in r²SCAN+rVV10. RPBE, rev-vdW-DF2 and HSE06 are single points on the r²SCAN+rVV10 structures and lattice, and of those only rev-vdW-DF2 has dispersion. The cell keeps the untreated lattice, so a modified layer can be strained. Energies have no zero-point, thermal or spin–orbit terms, and none is a barrier. Each slab's energy had a search for lower electronic states, spin-polarised ones included (a lighter one in HSE06). Each gas is the lowest of a few shapes, in each functional's own lowest spin, which needn't be the measured ground state.", "starting_surface": "Ga₄₈H₂₄N₄₈O₁₂, over 98.6 Å². The slab was cut from the bulk crystal, with 4 bilayers and the same ending on its back. That and the lowest 2 bilayers are held. The best arrangements from annealing with the learned potential PET-MAD-S were at most 0.01 eV lower in DFT.", "search": "Basin hopping with short anneals, on the learned potentials PET-MAD-XS and PET-MAD-S (1.6), which have no spin, tried 13,874 structures, with the added atoms on the surface, in its bonds and beneath it. The lowest structures from other starting surfaces, at a lower coverage (repeated at other sites) and with other added elements were also tried here, first on a learned potential. The surface's own atoms could move, but none was added or lost beyond the exchange, which fixes only the net composition. A structure didn't count if a molecule had come off (but for a hydride that hydrogen bonds hold), if two like added atoms had bonded, if one lay among the held atoms, or if it stood over 6 Å above the starting top. DFT calculated 8 of them and relaxed 2, with PET-MAD-S choosing the optimiser's steps. The lowest in this cell needn't be the real surface's form, nor one that it can reach.", "known_errors": "This surface's values haven't been checked against measurements. On elemental metals, r²SCAN+rVV10 overbound 14 measured adatoms by a mean 12% of their bonds (0.41 eV), and RPBE erred by 5%. Against nine measured enthalpies of reactions among main-group gases, the bare electronic energies were off by a mean 2% (0.16 eV) in r²SCAN+rVV10, 8% in RPBE, 5% in rev-vdW-DF2 and 2% in HSE06. Against four of tungsten's fluorides, which also lack spin–orbit coupling, r²SCAN+rVV10 overbound by a mean 7% (0.9 eV). Removal energies haven't been checked against measurements, and aren't etch rates. They can jump by several eV between coverages, with how well the hole heals. Of about 1,600 whose remaining atoms another calculation also reached, a fifth were over 10% lower with the rest in its lowest known form. RPBE's removal energies can be far below the others'. In one test each on Si, TiN and HfO₂, relaxing the slabs in RPBE at its own volume raised them by 1, 5 and 19% (up to 0.65 eV), which closed under a fifth of that difference. A second search, twice as hard and from another seed, ended over 0.05 eV a cell above or below the first in 3 of 78 plain overlayers, and in 33 of 76 rebuilt layers. Those 33 differed by a median 3% of the mean reaction energy (0.04 eV), and four by over 10%. On the same structures and one k-point, VASP differed from our DFT code by a mean 0.7% in both 173 reaction energies (0.01 eV) and 100 removal energies (0.03 eV).", "lowest_structure_in_r²SCAN+rVV10": "The added atoms lie on the surface, and break none of its back bonds.", "reaction_energies_eV (negative is downhill)": [{"reaction": "OH(surface) + HBr(g) → Br(surface) + H₂O(g)", "mean_from_the_starting_surface": {"r²SCAN+rVV10": -0.41, "RPBE": -0.25, "rev-vdW-DF2": -0.38, "HSE06": -0.37}, "methods_on_its_sign": "they agree", "mean_from_4_to_6_in_the_cell": {"r²SCAN+rVV10": -0.13, "RPBE": 0.02, "rev-vdW-DF2": -0.12, "HSE06": -0.1}}, {"reaction": "OH(surface) + 1/2 Br₂(g) → Br(surface) + 1/2 O₂(g) + 1/2 H₂(g)", "mean_from_the_starting_surface": {"r²SCAN+rVV10": 1.55, "RPBE": 1.64, "rev-vdW-DF2": 1.6, "HSE06": 1.7}, "methods_on_its_sign": "they agree"}], "taking_off_an_atom": {"about": "The energy to take one atom of the surface into the gas, alone or with ligands from within 5 Å. PET-MAD-S ranked up to 12 unlike atoms that have enough within that reach, mostly with only their own and the nearest others, and DFT relaxed what the easiest of those left behind. That had no further search, so each value is an upper bound on its reaction's energy in this cell. A lone atom was taken from a modified site. Bonds and moves are net changes, since a like atom can drop into the hole. Only these products were tried.", "from_this_surface": [{"leaves_as": "GaBr₃(g)", "its_unpaired_electrons_in_r²SCAN+rVV10": 0, "energy_eV": {"r²SCAN+rVV10": 4.97, "RPBE": 2.36, "rev-vdW-DF2": 4.37, "HSE06": 3.94}, "methods_on_the_sign": "they agree", "bonds_cut": {"Ga–N": 3, "Ga–Br": 2}, "net_bonds_gained_by_the_rest": {"Ga–Br": 1}, "its_ligands": "It had 1 of its 3 ligands, and took 2 from other atoms.", "atoms_tried": 3, "largest_move_of_the_rest_Å": 1.5}]}, "the_modified_layer": {"about": "All in r²SCAN+rVV10, as means over each group. For the surface's own atoms, two numbers are the values before and after the modification. Bonds are judged by distance. A back bond joins two of the starting surface's atoms, other than H and terminal groups, and counts as broken once it's 25% longer or another atom has gone into it. ICOHP (more negative for a stronger covalent bond, and not a bond energy) and the bond order ICOBI come from our DFT code's own, still provisional projection, and compare only between bonds of the same elements. Bader's charges are left out where their basins are in doubt. Löwdin's depend on the projection, and show only trends.", "added_atoms": [{"atoms": "6 Br, bonded to 1 Ga", "height_over_those_Å": 2.21, "Bader_charge_e": -0.54, "Löwdin_charge_e": -0.19, "Br–Ga": {"length_Å": 2.313, "ICOHP_eV": -6.46, "ICOBI": 0.91}}], "lowest_and_highest_added_atom_over_the_starting_top_Å": [-0.0, 0.15], "mean_distance_to_the_nearest_like_added_atom_Å": {"Br": 3.3}, "the_surface's_atoms": [{"atoms": "6 Ga, bonded to 1 Br of the added atoms", "rise_Å": 0.02, "Bader_charge_e": [1.75, 1.61], "change_of_Löwdin_charge_e": -0.2, "back_bonds_an_atom": {"before": 3.0, "kept": 3.0}, "kept_back_bonds": {"to": "N", "length_Å": [1.946, 1.948], "ICOHP_eV": [-5.52, -5.42], "ICOBI": [0.641, 0.645]}}], "broken_back_bonds_in_the_cell": 0}, "levels_eV": {"about": "The edges are the highest filled and lowest empty levels on the mesh, from the vacuum over the top face. The whole slab's are often states of its untreated back, so the upper half's take only levels with a third or more of their weight above about the starting slab's middle, and can jump by 1 eV or more as a level crosses that share. They are a thin slab's, which may be surface states, and aren't the bulk's ionisation energy or electron affinity.", "edges": {"r²SCAN+rVV10": {"before": {"whole_slab": [-6.52, -3.6], "upper_half": [-6.52, -3.6]}, "after": {"whole_slab": [-6.28, -4.62], "upper_half": [-6.28, -4.62]}}, "HSE06": {"before": {"whole_slab": [-7.1, -3.27], "upper_half": [-7.1, -3.27]}, "after": {"whole_slab": [-6.76, -4.29], "upper_half": [-6.76, -4.29]}}}, "rise_of_the_vacuum_level_over_the_held_atoms'_potential": {"r²SCAN+rVV10": 1.07, "RPBE": 1.01, "rev-vdW-DF2": 0.97, "HSE06": 1.05}}, "other_structures": {"others_that_r²SCAN+rVV10_relaxed_to_within_0.01_to_0.2_eV_a_cell": 0, "some_with_other_sites_or_bonds (which needn't be the next lowest)": [{"r²SCAN+rVV10_energy_above_this_one_eV_a_cell": 1.17, "added_atoms": "6 Br bonded to 1 Ga. Broken bonds of the surface's own: 2. New ones: 2."}]}, "structure": {"about": "Relaxed in r²SCAN+rVV10, in Cartesian Å, and without its 90 deepest atoms.", "cell": [[10.845, 0.0, 0.0], [-4.937, 9.095, 0.0], [0.0, 0.0, 33.0]], "added": ["Br -2.25 7.48 15.67", "Br 3.02 4.44 15.67", "Br 8.28 1.40 15.66", "Br 0.66 2.13 15.51", "Br 0.97 8.19 15.51", "Br 6.24 5.16 15.51"], "others": ["H -0.91 5.01 14.28", "H 4.35 1.98 14.28", "H 4.67 8.05 14.28", "H 7.14 3.50 14.16", "H 1.88 6.53 14.16", "H 1.56 0.47 14.16", "Ga 5.78 6.01 13.40", "Ga 0.52 9.04 13.40", "Ga 0.19 2.98 13.40", "Ga -2.31 7.59 13.37", "Ga 2.95 4.55 13.37", "Ga 8.21 1.52 13.36", "N 4.84 7.73 13.32", "N 4.52 1.67 13.32", "N -0.74 4.70 13.32", "N 7.30 3.21 13.19", "N 2.04 6.24 13.18", "N 1.71 0.18 13.18", "N -3.39 6.26 12.44", "N 4.65 4.74 12.44", "N -0.61 7.77 12.44", "N 1.87 3.23 12.44", "N 9.91 1.71 12.44", "N 7.13 0.20 12.44", "Ga 5.57 3.04 12.41", "Ga -2.46 4.57 12.41", "Ga 0.30 6.07 12.41", "Ga 3.12 7.60 12.41", "Ga 10.83 0.01 12.41", "Ga 2.80 1.54 12.41"]}, "run_times": ["r²SCAN+rVV10 relaxation of the starting surface in our DFT code, with other functionals' single points (132 atoms): 1,837 s on 16 vCPUs (Intel Xeon).", "r²SCAN+rVV10 relaxations of a gas in our DFT code, with other functionals' single points, 6 runs (2 to 4 atoms): 29 to 800 s each on 8 vCPUs (AMD EPYC, Intel Xeon).", "relaxations with the treatment undone, on the learned potential PET-MAD-S (1.6): 375 s on 16 vCPUs (AMD EPYC 9755).", "HSE06 single points in our DFT code, from r²SCAN+rVV10's states, 2 runs (126 to 132 atoms): 40 to 78 s each on one H100.", "basin hopping on the learned potentials PET-MAD-XS and PET-MAD-S (1.6), 2 runs (126 atoms): 2,129 to 2,254 s each on 16 vCPUs (AMD EPYC).", "r²SCAN+rVV10 relaxations of a coverage's candidates in our DFT code, with other functionals' single points (126 atoms): 3,863 s on 16 vCPUs (AMD EPYC).", "relaxations with a learned potential, and not DFT, 2 runs (126 atoms): 1 to 2 s each on one shared H100.", "r²SCAN+rVV10 relaxations of the surfaces that products leave behind, in our DFT code, with other functionals' single points (122 atoms): 494 s on 16 vCPUs (AMD EPYC)."]}